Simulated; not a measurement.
{"formula": "Cu2InSnS4", "space_group": "I-42m", "property": "Mössbauer parameters", "of": {"nucleus": "119Sn"}, "method": {"name": "r²SCAN", "program": "dft", "known_error": "In our tests its isomer shifts missed 27 measured ones by 0.12 mm/s on average, and its splittings were typically a quarter off, and too large for tin(II)."}, "notes": ["The parameters are for atoms at rest. Velocities are for the γ ray of 23.87 keV. The splitting has the sign of eQVzz, for the excited level's tabulated quadrupole moment Q of −132 mb (Stone, IAEA, INDC(NDS)-0833, 2021).", "The isomer shift is against CaSnO₃ or SnO₂, from the density at the nucleus by a straight line that is fitted to the measured shifts of 27 sites. How well it ranks similar crystals hasn't been tested.", "Spin–orbit coupling is left out, which can move the gradients at and beside In and Sn. In our tests it moved some heavy elements' by next to nothing, and Bi's in Bi₂Se₃ by over half."], "structure": {"cell": {"a": 5.685, "c": 10.924}, "sites": [["Cu", "4d", 0, 0.5, 0.25], ["In", "2a", 0, 0, 0], ["Sn", "2b", 0, 0, 0.5], ["S", "8i", 0.2402, 0.2402, 0.1439]], "relaxed_in": "r²SCAN", "starting_structure": "a calculated one from the Alexandria database"}, "values": {"sites": {"Sn": {"isomer_shift_mm_per_s": 3.05, "quadrupole_splitting_mm_per_s": -0.14, "Vzz_1e21_V_per_m2": 1.68, "asymmetry": 0, "Vzz_axis": "along c"}}}, "ground_state": {"method": "r²SCAN", "program": "dft", "energy_above_hull_meV_per_atom": 94, "magnetic_order": "none"}, "notes_on_the_results": {"notes": ["By Löwdin's projections, Sn's valence shell holds 1.65 s and 1.74 p electrons, of which the p orbital along the axis of Vzz holds 0.57 electrons, and the two across it 0.59 each on average. These counts move charge from anions to cations, so they compare only between sites with like neighbours, and to about 0.03 electron. In our tests an imbalance of under 0.2 electron followed the gradient poorly. In a few test crystals an s electron was worth about +3.6 mm/s of shift, and a p electron −0.4."]}, "run_times": {"this_property": ["r²SCAN single point with electric field gradients (8 atoms, 2,304 k-points): 19 s on 16 vCPUs (AMD EPYC).", "r²SCAN single point with electric field gradients (8 atoms, 1,024 k-points): 45 s on 4 vCPUs (Intel Xeon).", "r²SCAN single point (8 atoms, 600 k-points): 43 s on 4 vCPUs (Intel Xeon).", "Together these used 11 vCPU-minutes."]}}